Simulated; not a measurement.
{"formula": "Ba5Sn3", "space_group": "I4/mcm", "property": "relaxed structure and formation energy", "method": {"name": "r²SCAN", "program": "dft", "known_error": "On alloys and other crystals with few anions or none in our tests, it missed measured formation enthalpies by 0.05 eV per atom and volumes by 1.5% on average. Its competing phases and elements may have used one too. Put on one zero, their energies agreed within 0.13 meV per atom in nine of ten, but about one magnetic run in fifty ended in another state."}, "notes": ["A learned potential took the relaxation's first steps, and DFT finished it. No distortion of lower symmetry was looked for, except any that an order of spins or orbitals brings, so the crystal may be unstable against one.", "The values with spin–orbit coupling rest on a further run, with no atom moved. All the others leave it out.", "The hull is built from a list of measured and predicted phases of these elements, in the same method. Most of those were relaxed by a learned potential and then loosely by DFT, which in a few left the potential's cell as it was.", "The states at the Fermi level are averaged over about 0.1 eV.", "A label such as Ba1 counts that element's sites, in the structure's order.", "The formation energy is relative to bcc Ba and grey Sn.", "r²SCAN puts grey tin, the reference for Sn, about 0.1 eV per atom too far below white tin, the metal (against the real difference in Mehl et al., arXiv:2010.07168). So a metal's formation energy can be about 0.1 eV too high for each Sn atom, as our fit to measured intermetallics also finds, with a wide scatter. That changes its energy above the hull only where elemental Sn is a competing phase."], "structure": {"cell": {"a": 9.07, "c": 17.177}, "sites": [["Ba", "4c", 0, 0, 0], ["Ba", "16l", 0.1806, 0.6806, 0.1412], ["Sn", "4a", 0, 0, 0.25], ["Sn", "8h", 0.3857, 0.8857, 0]], "relaxed_in": "r²SCAN", "before_relaxation": {"source": "a calculated one from the Materials Project", "space_group": "I4/mcm", "cell": {"a": 9.086, "c": 17.272}, "sites": [["Ba", "4c", 0, 0, 0], ["Ba", "16l", 0.1801, 0.6801, 0.1417], ["Sn", "4a", 0, 0, 0.25], ["Sn", "8h", 0.3857, 0.8857, 0]]}}, "values": {"formation_energy_eV_per_atom": -0.774, "energy_above_hull_meV_per_atom": 16, "cohesive_energy_eV_per_atom": 3.27, "band_gap_eV": 0.0, "states_at_fermi_level_per_eV_per_atom": 0.21, "unenhanced_sommerfeld_coefficient_mJ_per_K2_per_mol_of_atoms": 0.49, "density_g_per_cm3": 4.9, "volume_Å3_per_atom": 44.16, "magnetic_order": "none", "formation_energy_with_spin_orbit_eV_per_atom": -0.776, "band_gap_with_spin_orbit_eV": 0.0, "states_at_fermi_level_with_spin_orbit_per_eV_per_atom": 0.22, "dimensions_of_bonding": 3, "is_polar": false, "nearest_neighbours_Å": {"Sn–Sn": 2.93, "Ba–Sn": 3.58}, "neighbours": {"Ba1": "6 Sn (4 at 3.65 and 2 at 4.29 Å) and 8 Ba at 4.12 Å", "Ba2": "5 Sn (1 at 3.58, 2 at 3.66 and 2 at 3.82 Å) and 8 Ba at 4.12 to 4.71 Å", "Sn1": "10 Ba (8 at 3.82 and 2 at 4.29 Å)", "Sn2": "1 Sn at 2.93 Å and 8 Ba (2 at 3.58, 2 at 3.65 and 4 at 3.66 Å)"}, "lowest_mixture_of_other_formulas": [{"formula": "Ba3Sn2", "space_group": "P4_32_12", "share_of_atoms": 0.625, "formation_energy_eV_per_atom": -0.802, "structure_is_from": "the Materials Project"}, {"formula": "Ba2Sn", "space_group": "Pnma", "share_of_atoms": 0.375, "formation_energy_eV_per_atom": -0.769, "structure_is_from": "the Materials Project"}], "energy_above_that_mixture_meV_per_atom": 16}, "measured": ["Measured: volume 42.66 Å³/atom (diffraction)."], "notes_on_the_results": {"notes": ["Another structure of this formula, one built by analogy in space group P4/ncc, lies 3 meV per atom below the crystal, which counts as a tie, and has nearly the same volume.", "The relaxed crystal is itself among the listed phases, one from the Materials Project, and the Materials Project or the COD lists a sample in its space group.", "No moments survive from a start with parallel spins.", "It has no gap, as the valence and conduction bands overlap, by at least 0.22 eV.", "With spin–orbit coupling it has no gap, as the valence and conduction bands overlap by at least 0.21 eV. Without it there is none, as they overlap by at least 0.22 eV. The two overlaps come from different k-points, so a change in them needn't all be the coupling's."]}, "run_times": {"relaxation_and_ground_state": ["The learned potential PET-MAD, first guess at the structure, which DFT may not use (16 atoms): 11 s on 4 vCPUs (AMD EPYC).", "r²SCAN single point, 2 runs (16 atoms): 10 s (75 k-points, light settings) and 26 s (16 k-points, spin-polarised) on 4 vCPUs (AMD EPYC).", "r²SCAN single point (16 atoms, 75 k-points, spin-polarised, light settings): 12 s on 16 vCPUs (AMD EPYC).", "r²SCAN relaxation, 2 runs (16 atoms): 13 s (147 k-points, 2 steps) and 15 s (75 k-points, 5 steps) on 16 vCPUs (AMD EPYC).", "r²SCAN single point with band energies, 2 runs (16 atoms, 75 k-points): 16 s (bands at 38 k-points) and 29 s (bands at 114 k-points) on 16 vCPUs (AMD EPYC).", "r²SCAN single point with band energies (16 atoms, 75 k-points, bands at 7 k-points): 14 s on 4 vCPUs (AMD EPYC).", "r²SCAN single point with density of states (16 atoms, 32 k-points, 256-point k-mesh for the density of states): 11 s on 16 vCPUs (AMD EPYC).", "r²SCAN+SOC single point with density of states (16 atoms, 32 k-points, 256-point k-mesh for the density of states): 30 s on 16 vCPUs (AMD EPYC).", "r²SCAN+SOC single point with band energies (16 atoms, 32 k-points, bands at 7 k-points): 21 s on 16 vCPUs (AMD EPYC).", "Together these used 43 vCPU-minutes."]}}